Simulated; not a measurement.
{"series": "Crystals in Im-3m with 6 Ge, 4 Sc and 1+6 X in the primitive cell: Hall coefficients", "what_changes": "the element X, and at times its site or the structure's type", "about": "These values are gathered from the members' own records, and the series may have further members that aren't given here. A pair of members is compared in the methods that have both. The methods disagree on it if two put it in opposite orders, each by more than any stated margin, and it's otherwise too close to tell if one is within that margin. Signs are counted likewise. A percentage is null where the mean size is within the margin. Agreement between methods doesn't show that they're right.", "quantities": [{"quantity": "the mean weak-field Hall coefficient at 295 K, for equal mean free paths, in 1e-10 m³/C", "methods_and_checks": ["Plane-wave PAW DFT, on perfect crystals at zero pressure, some of which may really be disordered, or stable only at another pressure or temperature. The main method is r²SCAN. Every method takes the main one's 0 K lattice. The transport is semiclassical, and the scattering isn't calculated: all states are assumed to have equal paths. The mean is a third of the Hall tensor's trace, and is negative for electrons. Our Hall coefficients missed their lab check, which was fixed beforehand for equal paths. In 15 nonmagnetic compounds at room temperature, two of them silicides and none an aluminide, the main method's differed from the measured ones by a median 59%, with one sign wrong, and 5 of 14 elements' signs were wrong too. For equal times the compounds' differed by 57%, with no sign wrong. With the phonons' own scattering they differed by 39%, with no sign wrong, in the 14 that gave a value. Most of the measurements are of films or were read off figures, and three doubtful ones were left out. Other studies of three of our worst misses, which we looked for only afterwards, differ from those used by up to tenfold and lie nearer to ours, so these figures may overstate our errors up to twofold."], "members": [{"member": "Sc4Ru7Ge6 (Im-3m)", "note": "In HSE06 the program warned of a possible lower state, with a gap or unpaired spins, though true metals can get that warning too. None was searched for. The mean Hall coefficient's sign depends on the scattering: r²SCAN's for equal paths is the opposite of that for equal times, and so may be wrong. In r²SCAN its bands' parts of the mean Hall coefficient for equal paths nearly cancel, so unequal scattering could change even its sign.", "r²SCAN": 0.728, "PBEsol": 1.26, "LAK": 0.696, "HSE06": 2.76, "r²SCAN with spin–orbit coupling": 1.26}, {"member": "Sc4Rh7Ge6 (Im-3m)", "note": "In HSE06 the program warned of a possible lower state, with a gap or unpaired spins, though true metals can get that warning too. None was searched for.", "r²SCAN": 4.57, "PBEsol": 5.01, "LAK": 4.61, "HSE06": 3.39, "r²SCAN with spin–orbit coupling": 4.36}, {"member": "Sc4Ir7Ge6 (Im-3m)", "note": "In HSE06 the program warned of a possible lower state, with a gap or unpaired spins, though true metals can get that warning too. None was searched for. In r²SCAN its bands' parts of the mean Hall coefficient for equal paths nearly cancel, so unequal scattering could change even its sign.", "r²SCAN": -0.654, "PBEsol": 0.194, "LAK": -0.442, "HSE06": -1.14, "r²SCAN with spin–orbit coupling": -0.201}], "agreement": {"margin": 0.05, "all methods": {"on_each_member's_sign": {"agree": 2, "disagree": 1}, "on_each_pair's_order": {"agree": 3, "disagree": 0}}, "PBEsol against r²SCAN": {"on_each_member's_sign": {"agree": 2, "disagree": 1}, "on_each_pair's_order": {"agree": 3, "disagree": 0}, "mean_difference": 0.607, "mean_absolute_difference_as_percent_of_the_mean_size": 30.6, "mean_absolute_difference_in_changes_between_members_as_percent_of_their_mean_size": 7.8}, "LAK against r²SCAN": {"on_each_member's_sign": {"agree": 3, "disagree": 0}, "on_each_pair's_order": {"agree": 3, "disagree": 0}, "mean_difference": 0.0733, "mean_absolute_difference_as_percent_of_the_mean_size": 4.8, "mean_absolute_difference_in_changes_between_members_as_percent_of_their_mean_size": 4.7}, "HSE06 against r²SCAN": {"on_each_member's_sign": {"agree": 3, "disagree": 0}, "on_each_pair's_order": {"agree": 3, "disagree": 0}, "mean_difference": 0.122, "mean_absolute_difference_as_percent_of_the_mean_size": 62.1, "mean_absolute_difference_in_changes_between_members_as_percent_of_their_mean_size": 61.5}, "r²SCAN with spin–orbit coupling against r²SCAN": {"on_each_member's_sign": {"agree": 3, "disagree": 0}, "on_each_pair's_order": {"agree": 3, "disagree": 0}, "mean_difference": 0.258, "mean_absolute_difference_as_percent_of_the_mean_size": 20.1, "mean_absolute_difference_in_changes_between_members_as_percent_of_their_mean_size": 14.2}}}, {"quantity": "the mean weak-field Hall coefficient at 295 K, for equal relaxation times, in 1e-10 m³/C", "methods_and_checks": ["Plane-wave PAW DFT, on perfect crystals at zero pressure, some of which may really be disordered, or stable only at another pressure or temperature. The main method is r²SCAN. Every method takes the main one's 0 K lattice. The transport is semiclassical, and the scattering isn't calculated: all states are assumed to have equal times. The mean is a third of the Hall tensor's trace, and is negative for electrons. Our Hall coefficients missed their lab check, which was fixed beforehand for equal paths. In 15 nonmagnetic compounds at room temperature, two of them silicides and none an aluminide, the main method's differed from the measured ones by a median 59%, with one sign wrong, and 5 of 14 elements' signs were wrong too. For equal times the compounds' differed by 57%, with no sign wrong. With the phonons' own scattering they differed by 39%, with no sign wrong, in the 14 that gave a value. Most of the measurements are of films or were read off figures, and three doubtful ones were left out. Other studies of three of our worst misses, which we looked for only afterwards, differ from those used by up to tenfold and lie nearer to ours, so these figures may overstate our errors up to twofold."], "members": [{"member": "Sc4Ru7Ge6 (Im-3m)", "note": "In HSE06 the program warned of a possible lower state, with a gap or unpaired spins, though true metals can get that warning too. None was searched for. The mean Hall coefficient's sign depends on the scattering: r²SCAN's for equal paths is the opposite of that for equal times, and so may be wrong. In r²SCAN its bands' parts of the mean Hall coefficient for equal paths nearly cancel, so unequal scattering could change even its sign.", "r²SCAN": -6.66, "PBEsol": -4.1, "LAK": -7.46, "HSE06": -4.66, "r²SCAN with spin–orbit coupling": -11.1}, {"member": "Sc4Rh7Ge6 (Im-3m)", "note": "In HSE06 the program warned of a possible lower state, with a gap or unpaired spins, though true metals can get that warning too. None was searched for.", "r²SCAN": 0.896, "PBEsol": 1.25, "LAK": 1.37, "HSE06": 0.78, "r²SCAN with spin–orbit coupling": 0.716}, {"member": "Sc4Ir7Ge6 (Im-3m)", "note": "In HSE06 the program warned of a possible lower state, with a gap or unpaired spins, though true metals can get that warning too. None was searched for. In r²SCAN its bands' parts of the mean Hall coefficient for equal paths nearly cancel, so unequal scattering could change even its sign.", "r²SCAN": -2.56, "PBEsol": -1.63, "LAK": -2.31, "HSE06": -2.64, "r²SCAN with spin–orbit coupling": -2.22}], "agreement": {"margin": 0.05, "all methods": {"on_each_member's_sign": {"agree": 3, "disagree": 0}, "on_each_pair's_order": {"agree": 3, "disagree": 0}}, "PBEsol against r²SCAN": {"on_each_member's_sign": {"agree": 3, "disagree": 0}, "on_each_pair's_order": {"agree": 3, "disagree": 0}, "mean_difference": 1.28, "mean_absolute_difference_as_percent_of_the_mean_size": 38.0, "mean_absolute_difference_in_changes_between_members_as_percent_of_their_mean_size": 29.2}, "LAK against r²SCAN": {"on_each_member's_sign": {"agree": 3, "disagree": 0}, "on_each_pair's_order": {"agree": 3, "disagree": 0}, "mean_difference": -0.0253, "mean_absolute_difference_as_percent_of_the_mean_size": 15.1, "mean_absolute_difference_in_changes_between_members_as_percent_of_their_mean_size": 16.9}, "HSE06 against r²SCAN": {"on_each_member's_sign": {"agree": 3, "disagree": 0}, "on_each_pair's_order": {"agree": 3, "disagree": 0}, "mean_difference": 0.601, "mean_absolute_difference_as_percent_of_the_mean_size": 21.7, "mean_absolute_difference_in_changes_between_members_as_percent_of_their_mean_size": 28.0}, "r²SCAN with spin–orbit coupling against r²SCAN": {"on_each_member's_sign": {"agree": 3, "disagree": 0}, "on_each_pair's_order": {"agree": 3, "disagree": 0}, "mean_difference": -1.43, "mean_absolute_difference_as_percent_of_the_mean_size": 49.0, "mean_absolute_difference_in_changes_between_members_as_percent_of_their_mean_size": 63.3}}}, {"quantity": "the transverse magnetoresistance at 295 K, in 10 T and for a path of 10 nm, in %", "methods_and_checks": ["Plane-wave PAW DFT, on perfect crystals at zero pressure, some of which may really be disordered, or stable only at another pressure or temperature. The main method is r²SCAN. Every method takes the main one's 0 K lattice. The transport is semiclassical, and the scattering isn't calculated: all states are assumed to have equal paths. It's a mean over three axes at right angles, and has no lab check."], "members": [{"member": "Sc4Ru7Ge6 (Im-3m)", "note": "In HSE06 the program warned of a possible lower state, with a gap or unpaired spins, though true metals can get that warning too. None was searched for.", "r²SCAN": 4.3, "PBEsol": 4.7, "LAK": 3.9, "HSE06": 4.4, "r²SCAN with spin–orbit coupling": 3.0}, {"member": "Sc4Rh7Ge6 (Im-3m)", "note": "In HSE06 the program warned of a possible lower state, with a gap or unpaired spins, though true metals can get that warning too. None was searched for.", "r²SCAN": 2.5, "PBEsol": 2.6, "LAK": 2.5, "HSE06": 2.1, "r²SCAN with spin–orbit coupling": 2.3}, {"member": "Sc4Ir7Ge6 (Im-3m)", "note": "In HSE06 the program warned of a possible lower state, with a gap or unpaired spins, though true metals can get that warning too. None was searched for.", "r²SCAN": 0.49, "PBEsol": 0.61, "LAK": 0.48, "HSE06": 0.39, "r²SCAN with spin–orbit coupling": 0.51}], "agreement": {"margin": 0.01, "all methods": {"on_each_member's_sign": {"agree": 3, "disagree": 0}, "on_each_pair's_order": {"agree": 3, "disagree": 0}}, "PBEsol against r²SCAN": {"on_each_member's_sign": {"agree": 3, "disagree": 0}, "on_each_pair's_order": {"agree": 3, "disagree": 0}, "mean_difference": 0.207, "mean_absolute_difference_as_percent_of_the_mean_size": 8.5, "mean_absolute_difference_in_changes_between_members_as_percent_of_their_mean_size": 7.9}, "LAK against r²SCAN": {"on_each_member's_sign": {"agree": 3, "disagree": 0}, "on_each_pair's_order": {"agree": 3, "disagree": 0}, "mean_difference": -0.137, "mean_absolute_difference_as_percent_of_the_mean_size": 5.6, "mean_absolute_difference_in_changes_between_members_as_percent_of_their_mean_size": 10.5}, "HSE06 against r²SCAN": {"on_each_member's_sign": {"agree": 3, "disagree": 0}, "on_each_pair's_order": {"agree": 3, "disagree": 0}, "mean_difference": -0.133, "mean_absolute_difference_as_percent_of_the_mean_size": 8.2, "mean_absolute_difference_in_changes_between_members_as_percent_of_their_mean_size": 13.1}, "r²SCAN with spin–orbit coupling against r²SCAN": {"on_each_member's_sign": {"agree": 3, "disagree": 0}, "on_each_pair's_order": {"agree": 3, "disagree": 0}, "mean_difference": -0.493, "mean_absolute_difference_as_percent_of_the_mean_size": 20.9, "mean_absolute_difference_in_changes_between_members_as_percent_of_their_mean_size": 34.6}}}]}